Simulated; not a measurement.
{"formula": "LuPt2Si2", "space_group": "P4/nmm", "property": "optical response and colour of a metal", "method": {"name": "r²SCAN", "program": "dft", "known_error": "In our tests on 21 metals, its reflectance near 633 nm missed the measured one by 4 percentage points in the median, but by 19 to 28 in copper, TiN and AuAl₂, and in an earlier test by 38 in VN."}, "notes": ["The spectrum is that of independent particles, without local fields or spin–orbit coupling. The free electrons' damping isn't calculated, but taken as 0.1 eV. The transitions between bands are smeared by 0.1 eV, and their lifetimes, which would smooth peaks and dips, are left out.", "A reflectance is a flat surface's at normal incidence, and the colour is that of its mirror reflection in daylight. They and ε are means over polarisations. The film is free-standing and has that mean ε, and the sunlight is AM1.5G. The sphere is far smaller than the wavelength, and a value for a range is a mean over photon energy.", "The lowest plasmon is taken as the first energy at which ε₁ rises through zero with an ε₂ under 2, or under 5 if that zero is sharp. The strongest peak of energy loss can lie far higher. Over 8 eV ε₁ often grazes zero, so the plasmon can be many eV wide, and another zero could have counted. Its energy hasn't been tested against measurement."], "values": {"unscreened_plasma_energy_of_free_electrons_eV": 5.1, "least_unscreened_plasma_energy_over_polarisations_eV": 4.44, "polarisation_of_plasmon_and_onset": "across c", "lowest_plasmon_eV": 19.13, "interband_onset_eV": null, "reflectance_percent": {"450 nm": 38, "550 nm": 42, "633 nm": 45, "650 nm": 47}, "permittivity_at_633_nm": {"ε1": -1.7, "ε2": 11}, "interband_ε2": {"0.5 eV": 43, "0.75 eV": 20, "1 eV": 14, "1.25 eV": 16, "1.5 eV": 18, "2 eV": 11, "3 eV": 9.9, "5 eV": 8.7}, "plasmonic_quality_−ε1/ε2_at_633_nm": 0.15, "colour_CIELAB": {"L*": 71, "a*": 1, "b*": 5, "C*": 5}, "sunlight_absorbed_by_an_opaque_piece_percent": 44, "daylight_through_a_10_nm_film_percent": 39, "width_of_hyperbolic_range_eV": 0.0, "absorption_of_a_small_sphere_in_water_um2_per_um3": {"400 to 700 nm": 20, "700 to 1350 nm": 8.1}, "mean_interband_ε2_from_800_to_2500_nm": 19}, "structure": {"origin_choice": 2, "cell": {"a": 4.091, "c": 10}, "sites": [["Lu", "2c", 0.25, 0.25, 0.2489], ["Pt", "2a", 0.75, 0.25, 0], ["Pt", "2c", 0.25, 0.25, 0.6279], ["Si", "2b", 0.75, 0.25, 0.5], ["Si", "2c", 0.25, 0.25, 0.8632]], "relaxed_in": "r²SCAN", "starting_structure": "a calculated one from the Open Quantum Materials Database"}, "ground_state": {"method": "r²SCAN", "program": "dft", "energy_above_hull_meV_per_atom": 0, "magnetic_order": "none"}, "notes_on_the_results": {"notes": ["The free electrons' plasma energy is 5.10 eV (5.4 across c and 4.4 along c). The plasmon is given for light polarised across c, where the crystal conducts best. That polarisation's ε₁ first rises through zero at 1.92 eV, but with an ε₂ of 8.7 that is too damped to count as a plasmon. The lowest zero that is sharp, or has little loss, is the plasmon at 19.13 eV.", "Up to 8 eV, the mean ε₂ of the transitions between bands has a local peak of 18 at 1.5 eV. For light polarised across c, the ε₂ of the transitions between bands is already over 1 at 0.3 eV, the lowest energy that is looked at, so no onset is given. A clear window, in which it stays under 1 just above the plasmon, is looked for only where the plasmon lies under 5 eV.", "At 633 nm, by axis, ε is 0.65 + 8.7i across c and −6.3 + 16i along c. Depending on the polarisation, it reflects 38% across c and 59% along c, a contrast of 21 points.", "The absorption of a small sphere of it in water has no strong, clear peak between 0.5 and 5 eV, but rises to 46 μm² per μm³ by 5 eV. The sphere's plasmon needs ε₁ near −3.5 and a small ε₂.", "From 5.49 eV to 6.19 eV, ε₁ is negative for one polarisation and positive for another, and that is the widest of several such stretches. But to count as hyperbolic it has to be larger in size than ε₂ in both, and no such range is 0.05 eV wide. Within that stretch it comes nearest at 5.84 eV, where ε is 1.2 + 7.7i across c and −1.2 + 7.8i along c."]}, "run_times": {"this_property": ["r²SCAN single point with independent-particle optics (10 atoms, 384 k-points, 81 empty bands): 31 min on 4 vCPUs (AMD EPYC)."]}}